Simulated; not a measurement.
{"formula": "Pt2ZrIn", "space_group": "Pmmn", "property": "Bader charges", "method": {"name": "r²SCAN, with Bader's analysis of the density", "program": "our DFT code", "known_error": "In our tests on over 100 crystals, our DFT code's and VASP's mean charges of an element differed by 0.01 e in the median, and by about 0.3 e at most, in perchlorates, where our DFT code's match a calculation with all the electrons."}, "notes": ["A Bader charge is not an oxidation state: in a salt it's usually smaller, and in an alloy it also counts how the atoms share the space.", "Our own script averages the atoms' charges, and gives any maximum of the density on a bond between two like atoms of a non-metal or metalloid to those atoms.", "Electrons between the atoms, as in an electride, count as an atom's unless the density has a maximum there.", "The values leave out spin–orbit coupling."], "values": {"mean_charges_e": {"Pt": -1.18, "Zr": 1.8, "In": 0.57}, "mean_basin_volumes_Å3": {"Pt": 21.5, "Zr": 12.8, "In": 15.7}}, "structure": {"origin_choice": 2, "cell": {"a": 4.891, "b": 5.917, "c": 4.937}, "sites": [["Pt", "4e", 0.25, 0.5016, 0.2005], ["Zr", "2a", 0.25, 0.25, 0.7058], ["In", "2b", 0.25, 0.75, 0.7104]], "relaxed_in": "r²SCAN", "starting_structure": "a calculated one from the Alexandria database"}, "ground_state": {"method": "r²SCAN", "program": "our DFT code", "energy_above_hull_meV_per_atom": 57, "magnetic_order": "none"}, "run_times": {"this_property": ["Our DFT code, r²SCAN single point with Bader charges (8 atoms, 588 k-points): 31 s on 4 vCPUs (Intel Xeon)."]}}